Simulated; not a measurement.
{"formula": "C12H20CoN2O12", "space_group": "P-1", "property": "Bader charges", "method": {"name": "r²SCAN+U+rVV10 (U = 2.3 eV on Co), with Bader's analysis of the density", "program": "our DFT code", "known_error": "In our tests on over 100 crystals, our DFT code's and VASP's mean charges of an element differed by 0.01 e in the median, and by about 0.3 e at most, in perchlorates, where our DFT code's match a calculation with all the electrons."}, "notes": ["Sites are numbered by element in the order of the structure's list, and are given only where an element's atoms differ by 0.05 e or more.", "A Bader charge is not an oxidation state: in a salt it's usually smaller, and in an alloy it also counts how the atoms share the space.", "Our own script averages the atoms' charges, and gives any maximum of the density on a bond between two like atoms of a non-metal or metalloid to those atoms.", "The remaining notes are on the crystal's structure and ground state.", "In our tests on oxides, the gap in r²SCAN with a U missed measured ones by 0.5 eV on average, and was about as often too wide as too narrow.", "r²SCAN+U+rVV10 can choose the wrong magnetic order, or give one to a crystal that really has none.", "With a U, an order of the d orbitals can distort a crystal far more than it really does."], "caution": "The crystal's structure or ground state is in some doubt; see the notes after the results.", "structure": {"cell": {"a": 7.256, "b": 7.52, "c": 7.802, "alpha": 100.21, "beta": 102.99, "gamma": 94.92}, "sites": [["N", "2i", 0.381, 0.2946, 0.7703], ["H", "2i", 0.0428, 0.926, 0.3321], ["H", "2i", 0.0678, 0.3737, 0.1105], ["H", "2i", 0.0821, 0.6786, 0.0816], ["H", "2i", 0.084, 0.9135, 0.6579], ["H", "2i", 0.2199, 0.696, 0.7679], ["H", "2i", 0.2952, 0.2911, 0.3318], ["H", "2i", 0.3292, 0.4871, 0.972], ["H", "2i", 0.3516, 0.1173, 0.0292], ["H", "2i", 0.3738, 0.9544, 0.1281], ["H", "2i", 0.4083, 0.1029, 0.5572], ["Co", "1a", 0, 0, 0], ["C", "2i", 0.1936, 0.6382, 0.4036], ["C", "2i", 0.2511, 0.5139, 0.531], ["C", "2i", 0.2596, 0.5667, 0.713], ["C", "2i", 0.3014, 0.343, 0.4717], ["C", "2i", 0.3205, 0.4545, 0.8298], ["C", "2i", 0.3656, 0.2359, 0.5924], ["O", "2i", 0.0168, 0.727, 0.9766], ["O", "2i", 0.0352, 0.9997, 0.7404], ["O", "2i", 0.1587, 0.7941, 0.4664], ["O", "2i", 0.1873, 0.5787, 0.2399], ["O", "2i", 0.2981, 0.0549, 0.1119], ["O", "2i", 0.4582, 0.1998, 0.8849]], "relaxed_in": "r²SCAN+U+rVV10 (U = 2.3 eV on Co)", "starting_structure": "a measured one from the Crystallography Open Database"}, "values": {"mean_charges_e": {"N": -0.7, "H": 0.44, "Co": 1.5, "C": 0.44, "O": -1.18}, "charges_of_unlike_sites_e": {"H1": 0.64, "H2": 0.64, "H3": 0.65, "H4": 0.64, "H5": 0.12, "H6": 0.15, "H7": 0.14, "H8": 0.64, "H9": 0.63, "H10": 0.12, "C1": 1.74, "C2": 0.0, "C3": 0.02, "C4": 0.02, "C5": 0.42, "C6": 0.42, "O1": -1.29, "O2": -1.28, "O3": -1.28, "O4": -1.28, "O5": -1.26, "O6": -0.67}, "mean_basin_volumes_Å3": {"N": 9.2, "H": 3.2, "Co": 9.2, "C": 9.2, "O": 16.6}}, "ground_state": {"method": "r²SCAN+U+rVV10", "program": "our DFT code", "energy_above_hull_meV_per_atom": 198, "magnetic_order": "antiferromagnetic", "kind_of_order_is_decided_in_this_method": false}, "notes_on_the_results": {"notes": ["The remaining notes are on the crystal's structure and ground state.", "Its volume ends 6% smaller than in the measured structure from which it began. The calculation leaves out thermal and zero-point expansion.", "The crystal's relaxation began in space group C2/m with 47 atoms in the primitive cell, and didn't keep that symmetry.", "The magnetic order is undecided, since the orders that were compared may have ended in different structures or states."]}, "run_times": {"this_property": ["Our DFT code, r²SCAN+U+rVV10 single point with Bader charges (94 atoms, 48 k-points, spin-polarised): 4.9 min on 16 vCPUs (Intel Xeon)."]}}